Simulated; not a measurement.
{"formula": "Co3MnO8", "space_group": "R-3m", "property": "effective masses", "method": {"name": "r²SCAN+U+rVV10 without spin–orbit coupling or phonons, as the bare bands' conductivity masses, averaged over each edge's carriers at 300 K", "program": "The DFT code and BoltzTraP2 26.3.1"}, "notes": ["A carrier's mass is the harmonic mean over directions.", "The distance to the next band is the least at one k-point, among the states within 0.1 eV of the edge.", "The masses are averaged over magnetic domains.", "The moments are held in their order, which a real crystal may have lost at 300 K. Another order, even of nearly the same energy, can halve or double a heavy mass.", "Values are capped at 50 mₑ. A heavier mass is only rough, and the interpolation's noise can make it far too light.", "These masses can depend strongly on the U, and with the same U two codes differed by a quarter in one of our tests. Real carriers in such a crystal may hop as small polarons, which are left out.", "The remaining notes are on the crystal's structure and ground state.", "In our tests on oxides, the gap in r²SCAN with a U missed measured ones by 0.5 eV on average, and was about as often too wide as too narrow.", "r²SCAN+U+rVV10 can choose the wrong magnetic order, or give one to a crystal that really has none."], "caution": "Some of these results are doubtful; see the notes after them.", "structure": {"cell": {"a": 5.641, "c": 13.144}, "sites": [["Co", "9d", 0.5, 0, 0.5], ["Mn", "3b", 0, 0, 0.5], ["O", "6c", 0, 0, 0.2374], ["O", "18h", 0.1648, 0.8352, 0.0955]], "relaxed_in": "r²SCAN+U+rVV10 (U = 2.3 eV on Co and 1.7 eV on Mn)", "starting_structure": "a calculated one from the Alexandria database"}, "values": {"electron_mass_mₑ": 7.4, "electron_masses_by_direction_mₑ": {"in the ab plane": 5.1, "along c": "over 50"}, "electron_density_of_states_mass_mₑ": 11, "effective_density_of_conduction_states_at_300_K_per_cm3": 9.5e+20, "distance_to_the_next_conduction_band_of_its_spin_eV": 0.01, "hole_mass_mₑ": 2.5, "hole_masses_by_direction_mₑ": {"in the ab plane": 3.0, "along c": 1.9}, "hole_density_of_states_mass_mₑ": 4.8, "effective_density_of_valence_states_at_300_K_per_cm3": 2.6e+20, "distance_to_the_next_valence_band_of_its_spin_eV": 0.07}, "ground_state": {"method": "r²SCAN+U+rVV10", "program": "dft", "energy_above_hull_meV_per_atom": 175, "magnetic_order": "antiferromagnetic"}, "notes_on_the_results": {"notes": ["Electrons: 5.10 mₑ in the ab plane and 86 along c, with a harmonic mean of 7.43. Their density-of-states mass, with all bands and valleys, is 11.3 mₑ. At the edge's own wavevector, the next band of its spin lies 0.19 eV higher. Among the states within 0.1 eV of the edge, that vertical distance falls to about 0.01 eV.", "The magnetic cell is twice as large as the crystal's primitive cell. That folds the bands, so the next band can be the same one, brought from another wavevector.", "The remaining notes are on the crystal's structure and ground state.", "Another structure of this formula, one from the Materials Project in space group P6_3mc, lies 17 meV per atom below the crystal."], "on_the_method": {"known_error": "We have no test on magnets or on bands as narrow as its electrons', whose masses depend strongly on the functional and the U, and whose real carriers often hop as small polarons."}}, "run_times": {"this_property": ["r²SCAN+U+rVV10 single point with band energies, 6 runs (24 atoms, 216 k-points, spin-polarised): from 52 s (bands at 74 k-points) to 3.6 min (bands at 320 k-points) on 16 vCPUs, summing to 12 min.", "BoltzTraP2, band interpolation and Boltzmann transport (24 atoms, 20 bands, 599 irreducible k-points): 11 s on 4 vCPUs (Intel Xeon).", "Together these used 3.2 vCPU-hours."]}}